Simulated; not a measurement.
{"formula": "TmAs", "space_group": "Fm-3m", "property": "relaxed structure and ground state", "method": {"name": "MS2", "program": "VASP 6.6.1", "in_general": "The crystal is relaxed with density functional theory in VASP, a plane-wave PAW code, using MS2, a meta-GGA functional, with spin. DFT starts from a learned potential's guess (PET-MAD or PET-OMat) where that lies near the starting structure, and from the starting structure too where the guess goes far. A few collinear magnetic orders are tried wherever a moment survives, and the relaxation keeps the starting symmetry unless such an order lowers it. All this is at 0 K, for perfectly ordered crystals, without zero-point energy, spin–orbit coupling, a Hubbard U or long-range dispersion forces. VASP gives the energies, forces and stresses, and our own optimiser moves the atoms and the cell, with the stress corrected for the finite cutoff. In our tests, runs on one structure settled in states up to 0.17 eV per atom apart, and volumes were up to 8% too small.", "caveats": ["Holding 4f in the core can leave false steps in formation energy against La and Lu, which keep it in the valence. We haven't measured them in MS2. A frozen 4f shell overstates the lanthanides' contraction. In our r²SCAN tests against measured cells, insulators' volumes were typically 2% too large with Pr or Nd and 1 to 2% too small with Dy to Tm, against 0.5% too large with Y, La or Lu.", "Our PAW files hold the 4f electrons of Tm in the core, as those of a trivalent ion, so its 4f moments and levels are left out unless a method treats that shell by name."]}, "notes": ["Tm is calculated as trivalent, with its 4f electrons held in the core, so their moment and levels are left out.", "Holding 4f in the core can leave false steps in formation energy against La and Lu, which keep it in the valence. We haven't measured them in MS2. A frozen 4f shell overstates the lanthanides' contraction. In our r²SCAN tests against measured cells, insulators' volumes were typically 2% too large with Pr or Nd and 1 to 2% too small with Dy to Tm, against 0.5% too large with Y, La or Lu."], "values": {"volume_Å3_per_atom": 22.85, "density_g_per_cm3": 8.86, "formation_energy_eV_per_atom": -1.571, "band_gap_eV": 0.0, "magnetic_order_without_4f_moments": "none"}, "structure": {"cell": {"a": 5.675}, "sites": [["Tm", "4a", 0, 0, 0], ["As", "4b", 0.5, 0.5, 0.5]], "relaxed_in": "MS2", "starting_structure": "a measured one from the Crystallography Open Database", "before_relaxation": {"space_group": "Fm-3m", "cell": {"a": 5.711}, "sites": [["Tm", "4a", 0, 0, 0], ["As", "4b", 0.5, 0.5, 0.5]]}}, "measured": ["Measured at an unlisted temperature: a = 5.711 Å (Wyckoff, Crystal Structures, volume 1, 1963; COD 9008750). The relaxed volume is 1.9% smaller."], "notes_on_the_results": {"notes": ["Relaxed TmAs: space group Fm-3m, 2 atoms in the primitive cell, 22.85 Å³ per atom, 8.86 g/cm³", "Neighbours: Tm has 6 As at 2.84 Å [TmAs₆ octahedron]. As has 6 Tm at 2.84 Å.", "Formation energy: −1.571 eV per atom, from hcp Tm (space group P6_3/mmc) and grey As (space group R-3m).", "Magnetism: no moments. No lower state came from starting with parallel spins. Tm's 4f moment is left out, since its 4f electrons are held in the core.", "Band gap (MS2): none, so it is a metal. Its electrons could fill whole bands, but these overlap the next by at least 1.07 eV. The density of states at the Fermi level, averaged over about 0.1 eV, is 0.10 per eV per atom."]}, "run_times": {"this_calculation": ["VASP, MS2 single point, 3 runs (2 atoms, light settings): from 20 s (5×5×5 k-mesh, spin-polarised) to 37 s (1,024 k-points, spin-polarised) on 4 vCPUs (Intel Xeon), summing to 77 s.", "The learned potential PET-OMat, finite-difference Hessian to precondition DFT's relaxation, 2 runs (2 atoms): 7 to 9 s each on 4 vCPUs (AMD EPYC).", "VASP, MS2 relaxation, 2 runs (2 atoms, 3 steps): 51 s (1,024 k-points) and 98 s (13×13×13 k-mesh) on 4 vCPUs (Intel Xeon).", "VASP, MS2 single point with band energies (2 atoms, 1,024 k-points, bands at 96 k-points): 67 s on 4 vCPUs (Intel Xeon).", "Together these used 21 vCPU-minutes."]}}